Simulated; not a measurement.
{"formula": "Sc2Rh2In3", "space_group": "C2/m", "property": "Bader charges", "method": {"name": "r²SCAN, with Bader's analysis of the density", "program": "our DFT code", "known_error": "In our tests on over 100 crystals, our DFT code's and VASP's mean charges of an element differed by 0.01 e in the median, and by about 0.3 e at most, in perchlorates, where our DFT code's match a calculation with all the electrons."}, "notes": ["Sites are numbered by element in the order of the structure's list, and are given only where an element's atoms differ by 0.05 e or more.", "A Bader charge is not an oxidation state: in a salt it's usually smaller, and in an alloy it also counts how the atoms share the space.", "Our own script averages the atoms' charges, and gives any maximum of the density on a bond between two like atoms of a non-metal or metalloid to those atoms.", "Electrons between the atoms, as in an electride, count as an atom's unless the density has a maximum there."], "structure": {"cell": {"a": 9.578, "b": 4.335, "c": 7.071, "beta": 109.21}, "sites": [["Sc", "4i", 0.3465, 0, 0.1959], ["Rh", "4i", 0.3522, 0, 0.8129], ["In", "2a", 0, 0, 0], ["In", "4i", 0.1324, 0, 0.4512]], "relaxed_in": "r²SCAN", "starting_structure": "a calculated one from the Alexandria database"}, "values": {"mean_charges_e": {"Sc": 1.57, "Rh": -1.5, "In": -0.04}, "charges_of_unlike_sites_e": {"In1": 0.11, "In2": -0.12}, "mean_basin_volumes_Å3": {"Sc": 12.1, "Rh": 24.1, "In": 22.1}}, "ground_state": {"method": "r²SCAN", "program": "our DFT code", "energy_above_hull_meV_per_atom": 62, "magnetic_order": "none"}, "run_times": {"this_property": ["Our DFT code, r²SCAN single point with Bader charges (7 atoms, 756 k-points): 10 s on 16 vCPUs (Intel Xeon)."]}}